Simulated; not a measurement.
{"formula": "C14H15N3O5S2", "space_group": "P1", "property": "orbital make-up of the electronic states", "method": {"name": "r²SCAN+rVV10, with Löwdin's projections of the states", "program": "our DFT code", "known_error": "In our tests on 61 crystals, our DFT code and VASP agreed within 0.05 eV on a centre and 1 point on a share nine times in ten, but another choice of orbitals often changes a share by 10 to 60% of itself, and typically moves a centre by 0.1 eV, or by 0.3 for an early metal's d and 0.7 for a metal's p."}, "notes": ["Our DFT code projects the states on free atoms' orbitals, made orthogonal by Löwdin's method, and our own script averages over energy, so counts and shares are approximate.", "A shell's centre is the mean energy of the middle 80% of its filled states, over all its element's atoms, and its marks are the means around their 10% and 90% points. Its count includes its share of the bonds, so a formally empty shell has one too.", "What a shell has below the lowest energy that is counted, as in the 2s bands of N, O and F, is left out, so its count can be short.", "Energies are from the valence-band top, and states are counted down to −12 eV. A shell may have gaps between its marks, so its centre is a mean and needn't be a level. Weight in a distant band can pull a mark far out, and the centre too.", "The shares of the highest filled and the lowest empty state are means over any states that are degenerate with them. Those within 0.3 eV can differ, since a flatter band nearby can outweigh that state.", "The rest of the states lies in shells that aren't named, such as most elements' outer s, or in no orbital, as between the atoms.", "The remaining notes are on the crystal's structure and ground state.", "In a crystal of molecules, the gap in r²SCAN+rVV10 was typically 35 to 45% narrower than by G₀W₀ in our tests."], "values": {"filled_shells": {"C 2p": {"electrons_per_atom": 2.8, "centre_eV": -4.52, "lower_mark_eV": -9.1, "upper_mark_eV": -0.8}, "H 1s": {"electrons_per_atom": 0.6, "centre_eV": -5.97, "lower_mark_eV": -10.0, "upper_mark_eV": -2.7}, "O 2p": {"electrons_per_atom": 4.7, "centre_eV": -3.26, "lower_mark_eV": -7.8, "upper_mark_eV": -1.1}, "N 2p": {"electrons_per_atom": 3.3, "centre_eV": -6.09, "lower_mark_eV": -9.5, "upper_mark_eV": -1.0}, "S 3p": {"electrons_per_atom": 2.7, "centre_eV": -3.69, "lower_mark_eV": -8.8, "upper_mark_eV": -0.3}}, "shares_within_0.3_eV_of_the_valence_band_top_percent": {"C 2p": 76, "S 3p": 17, "N 2p": 4, "H 1s": 2, "O 2p": 1, "the rest": 1}, "shares_within_0.3_eV_of_the_conduction_band_bottom_percent": {"O 2p": 41, "C 2p": 30, "N 2p": 26, "the rest": 3}, "shares_of_the_highest_filled_state_percent": {"C 2p": 74, "S 3p": 17, "N 2p": 4, "H 1s": 2, "O 2p": 1, "the rest": 1}, "shares_of_the_lowest_empty_state_percent": {"O 2p": 40, "C 2p": 32, "N 2p": 25, "the rest": 3}}, "structure": {"cell": {"a": 5.958, "b": 7.772, "c": 17.174, "alpha": 79.88, "beta": 88.14, "gamma": 86.59}, "sites": [["C", "1a", 0, 0, 0], ["C", "1a", 0.032, 0.7479, 0.3899], ["C", "1a", 0.0419, 0.0697, 0.2126], ["C", "1a", 0.0706, 0.3418, 0.9214], ["C", "1a", 0.0911, 0.0124, 0.0793], ["C", "1a", 0.2563, 0.9951, 0.2312], ["C", "1a", 0.3066, 0.9393, 0.0979], ["C", "1a", 0.3885, 0.9301, 0.1736], ["C", "1a", 0.4712, 0.4093, 0.1719], ["C", "1a", 0.4889, 0.2507, 0.6007], ["C", "1a", 0.4768, 0.7715, 0.7115], ["C", "1a", 0.5202, 0.4874, 0.0945], ["C", "1a", 0.5798, 0.2447, 0.5258], ["C", "1a", 0.5848, 0.7805, 0.6384], ["C", "1a", 0.582, 0.838, 0.7698], ["C", "1a", 0.6155, 0.3175, 0.6535], ["C", "1a", 0.6177, 0.4203, 0.2321], ["C", "1a", 0.7166, 0.5758, 0.0773], ["C", "1a", 0.7927, 0.3042, 0.5046], ["C", "1a", 0.7938, 0.8513, 0.6221], ["C", "1a", 0.7885, 0.9136, 0.7551], ["C", "1a", 0.8138, 0.5109, 0.215], ["C", "1a", 0.8287, 0.3782, 0.6343], ["C", "1a", 0.8624, 0.5886, 0.1373], ["C", "1a", 0.894, 0.9188, 0.6811], ["C", "1a", 0.9155, 0.3717, 0.5588], ["C", "1a", 0.9692, 0.5298, 0.2795], ["C", "1a", 0.9599, 0.0794, 0.137], ["H", "1a", 0.0553, 0.9766, 0.6693], ["H", "1a", 0.0794, 0.4206, 0.5416], ["H", "1a", 0.0971, 0.9363, 0.4538], ["H", "1a", 0.1219, 0.5922, 0.2555], ["H", "1a", 0.1046, 0.6043, 0.8786], ["H", "1a", 0.1263, 0.9476, 0.9619], ["H", "1a", 0.2578, 0.54, 0.3898], ["H", "1a", 0.3221, 0.9908, 0.2897], ["H", "1a", 0.3488, 0.709, 0.4308], ["H", "1a", 0.3432, 0.1687, 0.9291], ["H", "1a", 0.3198, 0.3382, 0.1852], ["H", "1a", 0.3253, 0.2025, 0.6184], ["H", "1a", 0.3155, 0.7138, 0.7225], ["H", "1a", 0.399, 0.3882, 0.9082], ["H", "1a", 0.4089, 0.887, 0.0531], ["H", "1a", 0.4066, 0.4788, 0.0475], ["H", "1a", 0.5558, 0.8721, 0.1873], ["H", "1a", 0.5796, 0.3571, 0.2923], ["H", "1a", 0.7539, 0.6354, 0.0168], ["H", "1a", 0.7929, 0.1381, 0.1231], ["H", "1a", 0.8287, 0.9549, 0.4121], ["H", "1a", 0.8649, 0.296, 0.4466], ["H", "1a", 0.8738, 0.8531, 0.5647], ["H", "1a", 0.8671, 0.9664, 0.8011], ["H", "1a", 0.8307, 0.5398, 0.8983], ["H", "1a", 0.9227, 0.4282, 0.6775], ["H", "1a", 0.8614, 0.9118, 0.0065], ["H", "1a", 0.937, 0.1201, 0.2572], ["H", "1a", 1.0137, 0.4051, 0.3173], ["H", "1a", 1.0152, 0.6586, 0.1242], ["O", "1a", 0.2118, 0.8206, 0.8524], ["O", "1a", 0.2802, 0.3055, 0.415], ["O", "1a", 0.2801, 0.0322, 0.5085], ["O", "1a", 0.2839, 0.6596, 0.5909], ["O", "1a", 0.3233, 0.2812, 0.7457], ["O", "1a", 0.53, 0.9423, 0.9062], ["O", "1a", 0.5306, 0.6293, 0.9022], ["O", "1a", 0.575, 0.0823, 0.4053], ["O", "1a", 0.5747, 0.7117, 0.5135], ["O", "1a", 0.6316, 0.3801, 0.7796], ["N", "1a", -0.0015, 0.5056, 0.8968], ["N", "1a", 0.2338, 0.6674, 0.3966], ["N", "1a", 0.2871, 0.2952, 0.9272], ["N", "1a", 0.4733, 0.7126, 0.5768], ["N", "1a", 0.5167, 0.326, 0.7321], ["N", "1a", 0.9833, 0.8907, 0.4197], ["S", "1a", 0.4171, 0.1592, 0.4579], ["S", "1a", 0.4538, 0.8077, 0.8657], ["S", "1a", 0.8186, 0.6757, 0.3389], ["S", "1a", 0.8604, 0.1948, 0.9443]], "relaxed_in": "r²SCAN+rVV10", "starting_structure": "a measured one from the Crystallography Open Database"}, "ground_state": {"method": "r²SCAN+rVV10", "program": "our DFT code", "energy_above_hull_meV_per_atom": 275, "magnetic_order": "none"}, "run_times": {"this_property": ["Our DFT code, r²SCAN+rVV10 single point with density of states (78 atoms, 60 k-points, 320-point k-mesh for the density of states): 12 min on 16 vCPUs (Intel Xeon)."]}}